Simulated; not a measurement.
{"material": "amorphous As₃₅Ge₂₃Ag₅Se₃₇", "nominal_atomic_percent": {"Ag": 5.0, "As": 35.0, "Ge": 23.0, "Se": 37.0}, "how_its_cells_were_made": "The learned potential PET-MAD-S 1.6 cooled 6 melts of about 100 atoms (starting temperature 1000 to 1100 K) at 7.9 to 8.9 K/ps, under 1 GPa and with its pressure corrected to DFT's, to 45% of their starting temperature, and then to 300 K in a few ps. VASP, in r²SCAN+rVV10 without spin, then relaxed each glass's atoms and volume at 0 K. The melts were cooled under a load, which was chosen to bring six trial glasses near their measured densities. So fast a quench leaves more disorder than a real glass has, and the composition may really crystallise or unmix.", "cell": "Number 5 of 6. One cell's values scatter about the glass's.", "atoms_in_the_cell": {"Ag": 5, "As": 35, "Ge": 23, "Se": 37}, "structure": {"method": "A learned potential's quench, last relaxed in r²SCAN+rVV10 by our DFT code.", "cubic_cell_side_angstrom": 13.877, "positions_angstrom": {"Ag": [[7.7, 0.72, 0.53], [0.09, 1.68, 9.15], [5.93, 5.6, 11.65], [3.25, 8.86, 6.14], [5.03, 8.37, 3.72]], "As": [[9.23, 13.68, 5.75], [2.13, 12.88, 12.53], [5.4, 9.75, 12.56], [10.39, 10.17, 4.12], [11.05, 2.71, 6.8], [7.76, 10.26, 6.08], [6.42, 4.22, 4.96], [12.87, 4.05, 5.73], [9.62, 8.61, 6.64], [1.08, 5.44, 11.6], [13.45, 8.79, 13.26], [3.5, 0.65, 13.86], [11.89, 4.49, 9.92], [13.68, 3.37, 11.21], [8.01, 10.54, 3.56], [11.82, 6.18, 6.34], [6.43, 0.8, 3.2], [4.79, 2.52, 8.64], [8.8, 8.58, 10.23], [12.03, 9.8, 11.49], [11.28, 11.35, 13.3], [9.91, 1.86, 4.68], [11.87, 9.78, 2.17], [4.25, 7.62, 12.23], [11.38, 6.46, 3.93], [12.46, 0.75, 7.13], [1.65, 9.31, 11.97], [9.41, 7.9, 4.28], [0.2, 10.97, 10.68], [7.12, 3.15, 11.88], [10.73, 13.71, 8.62], [7.88, 2.81, 3.47], [10.52, 2.45, 10.2], [8.61, 3.05, 13.74], [9.13, 10.31, 0.13]], "Ge": [[4.14, 4.15, 12.76], [8.21, 13.01, 3.68], [0.86, 9.58, 8.76], [10.96, 1.69, 2.3], [10.54, 13.45, 12.21], [4.96, 10.36, 10.09], [3.07, 11.79, 4.24], [11.49, 12.49, 5.65], [2.91, 0.93, 5.83], [12.69, 2.98, 13.48], [12.98, 6.43, 12.7], [7.82, 7.05, 7.19], [0.4, 12.69, 2.26], [7.75, 8.86, 12.46], [0.7, 1.93, 0.92], [5.28, 0.42, 5.37], [10.51, 2.06, 12.66], [4.39, 5.45, 2.16], [2.38, 4.47, 6.34], [7.73, 12.63, 9.11], [5.36, 7.12, 0.5], [0.08, 7.34, 6.67], [5.88, 0.79, 11.35]], "Se": [[0.09, 13.56, 13.69], [10.35, 8.36, 0.94], [6.44, 1.5, 7.15], [8.31, 4.89, 6.29], [7.65, 6.57, 9.56], [2.04, 4.93, 13.71], [1.46, 12.91, 5.68], [2.82, 1.22, 8.2], [8.28, 3.14, 9.8], [5.78, 9.31, 1.33], [9.79, 13.4, 1.87], [8.28, 12.85, 11.59], [3.47, 1.97, 11.71], [13.1, 8.05, 3.3], [13.72, 9.7, 6.57], [6.55, 5.95, 3.28], [0.72, 7.19, 8.95], [5.59, 13.35, 13.43], [13.33, 1.1, 2.99], [5.15, 3.4, 0.93], [0.45, 4.04, 7.66], [2.53, 2.93, 4.55], [5.22, 12.73, 9.57], [12.24, 13.45, 10.46], [11.01, 6.2, 11.36], [7.26, 10.08, 9.08], [5.17, 11.9, 5.39], [2.61, 9.62, 3.67], [6.06, 8.43, 6.2], [10.87, 11.42, 7.82], [12.43, 5.1, 0.73], [2.86, 13.4, 2.47], [7.67, 6.63, 13.4], [2.46, 10.84, 13.71], [1.96, 6.57, 5.27], [4.21, 4.76, 7.82], [3.09, 10.33, 8.3]]}}, "density": {"method": "The volume that VASP's r²SCAN+rVV10 gave after the learned potential's quench.", "known_error": "It was about 4% under the measured density in 32 chalcogenide glasses and films.", "g_per_cm3": 4.82}, "thermal_conductivity": {"method": "Calculated by the harmonic theory of Allen and Feldman, in r²SCAN+rVV10 without spin, by our plane-wave PAW DFT code. That relaxed the cell's atoms again at its volume, to 0.003 eV/Å, and found its force constants by perturbation theory, at 420 eV and Γ. They were interpolated to 4×4×4 wavevectors. The long-ranged forces of the Born charges are left out in this cell, and the levels there are smeared by 0.05 eV. A mode's diffusivity sums its couplings to the others by the heat flux, and we gave that sum's delta function a Gaussian's standard deviation of 0.42 meV, which is four spacings of the lower half of the modes. The modes have Bose–Einstein statistics, and the structure is frozen at every temperature. Anharmonicity, the long free paths of sound waves, any electrons' heat and a film's interfaces are left out.", "known_error": "It usually reads low, and it failed its check on changes. For about 35 chalcogenide glasses and films at room temperature, it gave a median of about 0.75 of the measured value, and 0.6 to 1.15 for eight in ten. Most bulk selenides read about 0.7, as did Ge₂Sb₂Te₅, the best-measured film, while one laboratory's films and two Te-rich glasses mostly read high. It followed the changes among bulk Ge–Ga–Se glasses, but among like tellurides it did worse than assuming none. Other temperatures are unchecked, and many such glasses soften or crystallise below 600 K.", "at_300_k_w_per_m_k": 0.174, "along_x_y_and_z_at_300_k_w_per_m_k": [0.164, 0.204, 0.152], "by_temperature_w_per_m_k": {"100 K": 0.156, "150 K": 0.166, "200 K": 0.17, "250 K": 0.172, "300 K": 0.174, "400 K": 0.175, "500 K": 0.175, "600 K": 0.176}, "notes_on_the_results": {"cautions": ["Its response to a field was very uneven, or off by over 10% by the program's estimate, so it was run again without the field."]}}, "run_times": ["r²SCAN+rVV10 relaxation, perturbation theory with a field and Allen–Feldman sums in our DFT code (100 atoms): 3,606 s on 16 vCPUs (AMD EPYC).", "r²SCAN+rVV10 relaxation, perturbation theory and Allen–Feldman sums in our DFT code (100 atoms): 3,532 s on 16 vCPUs (AMD EPYC)."]}